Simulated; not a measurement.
{"formula": "Ba5In2", "space_group": "C2/c", "property": "magnetic ground state among collinear orders", "method": {"name": "r²SCAN", "program": "dft", "known_error": "On metals with no moment on V to Ni or in an f shell in our tests, it told rightly whether a magnet has a net moment or is an antiferromagnet in 4 of 7, gave moments to 7 of 18 that have no magnetic order, and made weak magnets' moments several times too large. Its competing phases and elements may have used any of our builds. Put on one zero, their energies agreed within 0.13 meV per atom in nine of ten, but about one magnetic run in fifty ended in another state."}, "values": {"magnetic_order": "none", "kind_of_order_is_decided_in_this_method": false, "net_moment_μB_per_formula_unit": 0.0}, "structure": {"cell": {"a": 19.403, "b": 8.439, "c": 8.338, "beta": 93.66}, "sites": [["Ba", "4e", 0, 0.0303, 0.25], ["Ba", "8f", 0.0864, 0.364, 0.9594], ["Ba", "8f", 0.226, 0.0451, 0.2888], ["In", "8f", 0.1102, 0.2338, 0.5397]], "relaxed_in": "r²SCAN", "starting_structure": "a calculated one from the Alexandria database"}, "ground_state": {"method": "r²SCAN", "program": "dft", "energy_above_hull_meV_per_atom": 35}, "notes_on_the_results": {"notes": ["Another structure of this formula, one built by analogy in space group Ibam, lies 27 meV per atom below the crystal.", "No moments are counted, by the atomic spheres and the net moment, but the run that gives the ground state's energy is spin-polarised, which the real crystal may not be. Its spin density's absolute value adds up to 0.12 μB per atom. Other results here may be for a state without spin. A rougher run with a net moment of 2 μB held in the primitive cell lay 8.3 meV per atom lower, so a state with moments probably lies lower. In the run that had moments, the largest on an atom was 0.06 μB.", "This is the lowest state found from 18 collinear starts. With the two compared states relaxed and with the full k-points, this state lies 4.8 meV per magnetic atom below the state whose large In spins are parallel. The atoms that count as magnetic here are 2/5 of the Ba and all of the In."]}}